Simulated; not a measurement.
{"formula": "TbTaO4", "space_group": "C2/c", "property": "dielectric response", "method": {"name": "r²SCAN perturbation theory, at 0 K", "program": "our DFT code", "known_error": "In our tests against measurements, in r²SCAN, electronic permittivities under 5, in transition metals' compounds, were typically 10% off (4 crystals), and static ones under 20 were 4% off (85, mostly measured at room temperature); in oxides with 4f in the core, three electronic ones were within 7% and four static ones under 30 were 1 to 22% off."}, "notes": ["The indices and the reflectance, at normal incidence, hold well below the gap and above the vibrations, and the polarisability is by Clausius and Mossotti's relation. A single permittivity is a mean over directions, and the single index and the reflectance follow from the mean electronic permittivity. The principal indices are listed lowest first, and the birefringence is their spread.", "Tensors have x along a and y in the plane of a and b, and a Born tensor is that of the atom at its site's listed position, with a row for each direction of the field. An element's sites are numbered in the structure's order.", "The listed frequencies are harmonic, at Γ and transverse, with each degenerate set given once. Stability away from Γ wasn't calculated.", "The values leave out spin–orbit coupling.", "The remaining notes are on the crystal's structure and ground state.", "Tb is calculated as trivalent, with its 4f electrons held in the core, so their moment and levels are left out. Its PAW file is pslibrary's, regenerated with an added f projector that was set by agreement with VASP.", "Tb's filled 4f level can really lie above the anions' bands, and narrow the gap greatly.", "The gap in r²SCAN is usually too narrow, unless a real 4f level lies inside it.", "The ground state's values with spin–orbit coupling are our DFT code's without it, plus the changes that VASP finds in r²SCAN, since our DFT code can't add it with our PAW files that hold 4f electrons in the core."], "structure": {"cell": {"a": 7.01, "b": 10.995, "c": 5.07, "beta": 130.61}, "sites": [["Tb", "4e", 0, 0.1313, 0.25], ["Ta", "4e", 0, 0.6017, 0.25], ["O", "8f", 0.1564, 0.2905, 0.6602], ["O", "8f", 0.2421, 0.4686, 0.21]], "relaxed_in": "r²SCAN", "starting_structure": "a calculated one from the Materials Project"}, "values": {"static_permittivity": 18.7, "electronic_permittivity": 4.31, "ionic_permittivity": 14.4, "refractive_index": 2.08, "principal_refractive_indices": [2.035, 2.042, 2.15], "birefringence": 0.116, "reflectance_below_the_gap": 0.122, "electronic_polarisability_Å3_per_formula_unit": 9.29, "static_permittivity_tensor": [[25.2, 0, -7.1], [0, 12.9, 0], [-7.1, 0, 18.0]], "electronic_permittivity_tensor": [[4.46, 0, -0.23], [0, 4.17, 0], [-0.23, 0, 4.31]], "born_charges_e": [{"site": "Tb", "mean": 4.21, "tensor": [[4.47, 0, 0.04], [0, 3.9, 0], [0.4, 0, 4.27]]}, {"site": "Ta", "mean": 5.51, "tensor": [[5.78, 0, -0.83], [0, 5.35, 0], [-1.24, 0, 5.39]]}, {"site": "O1", "mean": -2.43, "tensor": [[-3.22, 0.94, 0.34], [0.92, -2.54, -0.56], [0.39, -0.49, -1.53]]}, {"site": "O2", "mean": -2.43, "tensor": [[-1.91, 0.2, 0.06], [0.13, -2.09, -0.5], [0.04, -0.58, -3.3]]}], "infrared_active_frequencies_cm-1": [138, 158, 167, 174, 193, 258, 288, 344, 394, 439, 546, 550, 642, 661, 802], "permittivity_that_each_adds": [0.18, 3.57, 2.82, 2.01, 0.46, 1.6, 0.21, 0.69, 0.37, 0.52, 0.03, 0.97, 0.32, 0.59, 0.04], "other_optical_frequencies_cm-1": [108, 109, 129, 170, 181, 191, 239, 327, 328, 346, 371, 423, 447, 482, 662, 668, 703, 821], "highest_polar_longitudinal_frequency_cm-1": 834}, "ground_state": {"method": "r²SCAN", "program": "our DFT code", "energy_above_hull_meV_per_atom": 0, "magnetic_order_without_4f_moments": "none"}, "notes_on_the_results": {"notes": ["Of the 14.4 that the ions add to the mean permittivity, 3.57 comes from the vibration at 158 cm⁻¹ (kinetic energy 61% O and 31% Ta), 2.82 from that at 167 cm⁻¹ (47% Tb, 28% O and 24% Ta) and 2.01 from that at 174 cm⁻¹ (56% O and 36% Tb). The lowest vibration that adds 0.1 or more is at 138 cm⁻¹ (55% Tb and 41% Ta), and adds 0.18. The polar vibrations' mean frequency, weighted by what each adds and taken over inverse squares, is 196 cm⁻¹.", "The lowest optical vibration's kinetic energy is 57% Ta and 33% Tb, and the highest one's 98% O.", "The structure's symmetry forbids piezoelectricity."]}, "run_times": {"this_property": ["Our DFT code, r²SCAN DFPT Γ-point phonons, permittivity and Born charges with their ground state (12 atoms, 75 k-points, 144-point k-mesh for the field's response in a reduced basis, 672-point k-mesh for the sum of the electric susceptibility): 3.7 min on 16 vCPUs (AMD EPYC)."]}}